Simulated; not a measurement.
{"formula": "VMoO5", "space_group": "P4/n", "property": "surface energy and band edges", "of": {"face": "(2 0 1)", "termination": "O, with O (out of VO2) at 0.15 Å, VO (out of VO2) at 0.98 Å and O at 1.40 Å beneath it as cut"}, "method": {"name": "r²SCAN+rVV10 on a slab, with HSE06 for the band edges that are marked so", "program": "dft", "known_error": "Magnets with a gap are untested, and on ten faces of other crystals ionisation energies were on average 0.8 eV too low in r²SCAN and 0.4 eV off in HSE06, and up to 1.7 and 1.1 too low."}, "notes": ["The slab was started in the crystal's magnetic order, and no other was tried at the face.", "The band edges are the crystal's own, and leave out the face's states in the gap.", "The moments are sizes, for each element's outermost atoms, however deep those lie. Each is within a sphere whose radius is about 0.4 of its atom's shortest bond, so a change in that bond at the face changes the value by that alone.", "The cut isn't flat, but goes round some atoms.", "The cut breaks 5.8 V–O (1.95 Å) bonds per nm², for the two new faces together.", "The slab's atoms weren't shaken in DFT, so any distortion that orders the orbitals at the face may have been missed. In our tests with a U on six faces whose ions have a choice of orbitals, shaking lowered two surface energies, by 12 and 23%.", "The slab is bare and stoichiometric. A learned potential (PET-OMat) chose its cut and starting positions, from which r²SCAN+rVV10 relaxed it, with its middle held. A reconstruction may have been missed.", "The remaining notes are on the crystal's structure and ground state.", "Without a U, the gap in r²SCAN+rVV10 of a compound with moments on an open d shell can be several times too narrow.", "r²SCAN+rVV10 can choose the wrong magnetic order, or give one to a crystal that really has none."], "caution": "Some of these results are doubtful; see the notes after them.", "values": {"surface_energy_J_per_m2": 0.81, "ionisation_energy_eV": 6.37, "electron_affinity_eV": 5.15, "ionisation_energy_hse06_eV": 7.87, "electron_affinity_hse06_eV": 4.81, "gap_at_face_eV": 0.97, "filled_surface_states_above_valence_top_eV": 0.26, "tensile_surface_stress_averaged_over_directions_N_per_m": 0.7, "outer_atoms_move_out_from_slab_middle_A": {"O": -0.2}, "moment_within_spheres_of_topmost_atoms_μB": {"V": 0.61}, "their_moment_within_spheres_in_the_crystal_μB": {"V": 0.62}}, "structure": {"origin_choice": 2, "cell": {"a": 6.546, "c": 4.161}, "sites": [["V", "2c", 0.25, 0.25, 0.3438], ["Mo", "2a", 0.25, 0.75, 0], ["O", "2c", 0.25, 0.25, 0.7289], ["O", "8g", 0.0355, 0.6964, 0.7569]], "relaxed_in": "r²SCAN+rVV10", "starting_structure": "a measured one from the Crystallography Open Database", "slab": {"atoms": 98, "thickness_A": 18.0, "surface_cell": {"a": 6.55, "b": 10.59, "gamma": 90.0}}}, "ground_state": {"method": "r²SCAN+rVV10", "program": "dft", "energy_above_hull_meV_per_atom": 4, "magnetic_order": "antiferromagnetic"}, "notes_on_the_results": {"notes": ["In r²SCAN+U+rVV10 (U = 1 eV on V and 2.7 eV on Mo) the crystal has a gap of 1.81 eV. Here it's relaxed and cut without the U, since our slabs can't be started from the orbitals that it fills with one. The slab's d or f electrons may still have settled in other orbitals than the crystal's, which isn't checked directly.", "Another cut of this face, which the learned potential puts about as low or lower, wasn't calculated to the end or failed a check.", "The remaining notes are on the crystal's structure and ground state.", "Learned potentials relaxed some other structures of this formula and put them higher, and DFT didn't calculate them, so one may still be lower."]}, "run_times": {"this_property": ["The learned potential PET-OMat, first guess at the structure, which DFT may not use (14 atoms): 12 s on 4 vCPUs (AMD EPYC).", "The learned potential PET-OMat, screening and relaxations of candidate slabs, 4 runs: from 2.5 min (at most 96 atoms, 1 face) to 7.8 min (at most 96 atoms, 12 faces) on 16 vCPUs (AMD EPYC), summing to 17 min.", "r²SCAN+rVV10 relaxation in a fixed cell, 7 runs (spin-polarised, cell with vacuum): from 2.1 min (42 atoms, 9 k-points, 6 steps) to 18 min (70 atoms, 6 k-points, 10 steps) on 16 vCPUs, summing to 82 min.", "r²SCAN+rVV10 single point, 10 runs (spin-polarised, cell with vacuum): from 29 s (42 atoms, 4 k-points) to 9.2 min (70 atoms, 8 k-points) on 16 vCPUs, summing to 36 min.", "r²SCAN+rVV10 single point, 3 runs (14 atoms, spin-polarised): from 48 s (96 k-points) to 58 s (84 k-points) on 4 vCPUs (AMD EPYC), summing to 2.7 min.", "r²SCAN+rVV10 single point with band energies, 3 runs (spin-polarised, cell with vacuum): from 5.0 min (70 atoms, 16 k-points, bands at 11 k-points) to 17 min (98 atoms, 8 k-points, bands at 17 k-points) on 16 vCPUs (AMD EPYC), summing to 29 min.", "r²SCAN+rVV10 single point with band energies (14 atoms, 54 k-points, bands at 1 k-point, spin-polarised): 18 s on 4 vCPUs (AMD EPYC).", "HSE06 single point with band energies (14 atoms, 54 k-points, bands at 2 k-points, spin-polarised): 57 s on 16 vCPUs (AMD EPYC).", "HSE06 single point, 2 runs (42 atoms, 4 k-points, spin-polarised, cell with vacuum): 17 to 20 min each on 16 vCPUs.", "HSE06 single point (70 atoms, 4 k-points, spin-polarised, cell with vacuum): 77 min on 32 vCPUs (Intel Xeon).", "Together these used 95 vCPU-hours.", "These runs were for 4 cuts of its faces together."]}}